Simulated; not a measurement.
{"formula": "SrSeO4", "space_group": "P2_1/c", "property": "the gap and the moments in a hybrid functional", "method": {"name": "a hybrid functional, starting from the crystal as relaxed in r²SCAN", "program": "dft", "settings": {"hybrid": "r2SCANh"}, "run_in": "r²SCANh", "as_run": ["The DFT code calculated the crystal as relaxed in r²SCAN, with no atom moved, in r²SCANh, which has 10% exact exchange at every range, with the rest of exchange and correlation from r²SCAN."], "in_general": "Bands and any moments are made self-consistent in the hybrid from the ground state's magnetic order, with atoms held and without spin–orbit coupling. The less a crystal screens, the more exact exchange it needs. In our tests against 125 nonmagnetic solids' measured gaps, HSE06 was mostly nearer where PBE0 gave under 5 eV, which averaged 0.5 too wide. PBE0 was nearer above. Beyond 6.5 eV both fell short. The DFT code gives the levels and the moments, and our own scripts find the band edges among them."}, "notes": ["The DFT code calculated the crystal as relaxed in r²SCAN, with no atom moved, in r²SCANh, which has 10% exact exchange at every range, with the rest of exchange and correlation from r²SCAN."], "structure": {"cell": {"a": 6.871, "b": 7.355, "c": 8.665, "beta": 127.03}, "sites": [["Sr", "4e", 0.1787, 0.1567, 0.2795], ["Se", "4e", 0.3085, 0.665, 0.1935], ["O", "4e", 0.1165, 0.6621, 0.6148], ["O", "4e", 0.1913, 0.5047, 0.2469], ["O", "4e", 0.3287, 0.6099, 0.0194], ["O", "4e", 0.4108, 0.2152, 0.1241]], "relaxed_in": "r²SCAN", "starting_structure": "a measured one from the Crystallography Open Database"}, "values": {"band_gap_by_r²SCANh_in_eV": 5.65}, "notes_on_the_results": {"notes": ["Band gap (r²SCANh): 5.65 eV, indirect, from the zone-boundary point k = (0.5, 0, 0) to Γ. The least direct gap is 5.66 eV, at Γ. r²SCAN's own gap is 4.67 eV, and its least direct gap is 4.68 eV. Here k is in the reciprocal axes of the conventional cell."]}, "run_times": {"this_calculation": ["r²SCANh single point with band energies (24 atoms, 20 k-points, bands at 6 k-points): 24 s on 16 vCPUs (AMD EPYC)."]}}